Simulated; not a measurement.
{"formula": "La2Ni4GeP3", "space_group": "P-4m2", "property": "plasma frequency and Fermi velocity", "method": {"name": "r²SCAN", "program": "The DFT code and BoltzTraP2 26.3.1", "known_error": "In our tests on 28 metals, its plasma frequencies missed the measured ones by 13% in the median and were mostly too high, most of all in the magnets Fe and FeSn, at 1.7 and 2.6 times the measured."}, "notes": ["BoltzTraP2 interpolated the bands from 2100 irreducible k-points. The sums over the Fermi surface are at 300 K, without spin–orbit coupling. The plasma frequency is Drude's, unscreened. All electrons are taken to have one mean free path λ, which isn't calculated. Correlations that make electrons heavier are left out."], "values": {"plasma_frequency_eV": 3.73, "rms_fermi_velocity_1e5_m_per_s": 3.99, "resistivity_times_mean_free_path_1e-16_ohm_m2": 15.0, "lowest_plasma_frequency_eV": 2.69, "highest_plasma_frequency_eV": 4.15, "resistivity_times_mean_free_path_along_best_axis_1e-16_ohm_m2": 12.3, "resistivity_times_mean_free_path_along_worst_axis_1e-16_ohm_m2": 27.5}, "structure": {"cell": {"a": 4.081, "c": 9.439}, "sites": [["La", "2g", 0, 0.5, 0.2452], ["Ni", "1a", 0, 0, 0], ["Ni", "1b", 0.5, 0.5, 0], ["Ni", "2g", 0, 0.5, 0.6237], ["Ge", "1c", 0.5, 0.5, 0.5], ["P", "1d", 0, 0, 0.5], ["P", "2g", 0, 0.5, 0.8745]], "relaxed_in": "r²SCAN", "starting_structure": "a calculated one from the Alexandria database"}, "ground_state": {"method": "r²SCAN", "program": "dft", "energy_above_hull_meV_per_atom": 31, "magnetic_order": "none"}, "notes_on_the_results": {"notes": ["The plasma frequency is 4.15 eV in the ab plane and 2.69 along c, with a root mean square of 3.73. On their own k-mesh, these sums have 0.53 states per eV and atom at the Fermi level.", "The resistivity times λ is 12.3 × 10⁻¹⁶ Ω m² in the ab plane and 27.5 along c, with a harmonic mean of 15.0."]}, "run_times": {"this_property": ["r²SCAN single point with band energies (10 atoms, 294 k-points, bands at 60 k-points): 23 s on 4 vCPUs (AMD EPYC).", "r²SCAN single point with band energies, 9 runs (10 atoms, 294 k-points): from 13 s (bands at 135 k-points) to 37 s (bands at 1,050 k-points) on 16 vCPUs (AMD EPYC), summing to 3.8 min.", "BoltzTraP2, band interpolation and Boltzmann transport, 5 runs (10 atoms, 5 bands): from 2 s (60 irreducible k-points) to 29 s (2,100 irreducible k-points) on 4 vCPUs (AMD EPYC), summing to 43 s.", "Together these used 65 vCPU-minutes."]}}